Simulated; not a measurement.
{"formula": "GeSi", "space_group": "F-43m", "property": "point defect", "of": {"defect": "Sn on Ge's site"}, "method": {"name": "HSE06 supercell at one k-point, with the atoms relaxed from where r²SCAN left them after a search in PBEsol, and corrected for its size, with r²SCAN's changes of energy in a larger supercell of 128 atoms", "program": "VASP 6.6.1, with our DFT code for the band gap and the permittivities, and pydefect 0.10.1 for the correction", "known_error": "This sort of defect wasn't checked systematically, but donors' levels deeper than 0.1 eV were 0.3 eV from measured ones on average, and anion vacancies' 0.5 eV; those tests had no larger supercell and no relaxation in the hybrid. This method failed a later check on impurities of many sorts, though it would have passed without the cases in Ge. It missed 11 of 52 measured levels, and we allowed at most a fifth. With each missed one put at a band edge, it was off by 17% of the gap on average, and a guess of mid-gap by 24%. That leaves out 54 more, which it hadn't settled or hadn't been run for. Of the 33 in hosts other than Ge it missed 2, and was off by 9%, against that guess's 24%."}, "notes": ["An electron that might trap itself beside it wasn't sought. Only the nearest neighbours are listed, so longer bonds may be left out."], "caution": "Some of these results are doubtful; see the notes after them.", "values": {"host_band_gap_eV": 1.1, "stable_charges": [0], "transition_levels": []}, "structure": {"cell": {"a": 5.545}, "sites": [["Ge", "4a", 0, 0, 0], ["Si", "4c", 0.25, 0.25, 0.25]], "relaxed_in": "r²SCAN", "starting_structure": "a calculated one from the Materials Project"}, "ground_state": {"method": "r²SCAN", "program": "our DFT code", "energy_above_hull_meV_per_atom": 13, "magnetic_order": "none"}, "notes_on_the_results": {"notes": ["Charges from +2 to −2 were calculated, in a supercell of 54 atoms whose images lie 11.8 Å apart. There, at one mean-value k-point, away from Γ, VASP relaxed 15 defect structures with PBEsol, and then, with r²SCAN, the best at each charge that the defect held. A relaxation stops, often at its first step in the second functional, once it is predicted to gain under 4 meV more in the first or 8 meV in the second, and that gain is counted. One that runs out of steps may have up to 50 meV left. The size correction (after Kumagai and Oba) uses a static permittivity of 13.0.", "VASP then relaxed the perfect cell and one of the defect's structures in HSE06, on the same lattice. The perfect cell's atoms hardly moved. The valence-band top is the perfect cell's highest level, moved by r²SCAN's step from its k-point to the true top, and the gap of 1.1 eV is HSE06's by our DFT code.", "With r²SCAN, VASP also relaxed the states that are stable or nearly so in a larger supercell, of 128 atoms whose images lie 15.7 Å apart, and corrected them likewise. That changed their energies by −0.04 eV at 0. HSE06 wasn't run in that cell, and its energies at those charges are given the same changes.", "The defect is neutral at every Fermi level, with no level found in the gap. No positive state was found to be stable in the gap. No negative state was found to be stable in the gap.", "Counting from the valence-band top, the study from r²SCAN's energies, in the same gap, has no level in the gap.", "At a charge of 0, it has 4 Si at 2.52 Å, where Ge had 4 Si at 2.40 Å.", "The defect's own relaxation in HSE06 gained 0.00 eV at 0.", "Another form of this crystal is 5 meV per atom lower, so this one may be unstable to a distortion that this supercell can't hold.", "The functionals r²SCAN, HSE06 and DD-RSH-CAM agree that this defect stays neutral, with no donor or acceptor level. These results aren't independent: each hybrid starts from r²SCAN's structures and spins and tries no other charge, and r²SCAN takes HSE06's band edges.", "Across a series of dopants on Ge's site in this crystal, r²SCAN, HSE06 and DD-RSH-CAM mostly agree on the trend of the levels that all three give as values. Among 18 dopants, 131 pairs of those levels have the same charges and lie at least 5% of the gap apart in some functional, and all three put 125 of these pairs in the same order. That leaves out any level that one of them doesn't settle, on which they may agree less. On whether a dopant can turn positive, negative, both or neither anywhere in the gap, they agree for 22 of the 24 whose stable charges all three give.", "The remaining notes are on the crystal's structure and ground state.", "At its size, the gap in r²SCAN is typically 20 to 40% too narrow, by our tests, and can be under half the real one."]}, "run_times": {"this_property": ["Our DFT code, r²SCAN single point (2 atoms, 6×6×6 k-mesh): 2 s on 4 vCPUs (AMD EPYC 9R05).", "Our DFT code, HSE06 single point with band energies (2 atoms, 7×7×7 k-mesh, bands at 3 k-points): 6 s on 16 vCPUs (AMD EPYC).", "Our DFT code, r²SCAN single point with band energies (2 atoms, 432 k-points, bands at 4 k-points): 3 s on 4 vCPUs (Intel Xeon 6975P-C).", "Our DFT code, r²SCAN DFPT Γ-point phonons, permittivity and Born charges with their ground state (2 atoms, 7×7×7 k-mesh, 10×10×10 k-mesh for the density and further k-points of its own for the field's response): 12 s on 4 vCPUs (Intel Xeon 6975P-C).", "pydefect, finite-size charge corrections, 12 runs: 1 to 3 s each on 4 vCPUs (AMD EPYC), summing to 23 s.", "Its runs, timed or not, include those on the perfect crystal, and the semilocal search for the defect's structures."]}}